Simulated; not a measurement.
{"formula": "NaAgSn2Cl6", "space_group": "R3", "property": "electric field gradients and quadrupole couplings", "method": {"name": "r²SCAN+rVV10", "program": "dft", "known_error": "In our tests on 74 crystals, 83 quadrupole couplings of various elements lay typically 10% from the measured ones, and within 25% four times in five, though small ones can be far off."}, "notes": ["The gradients are for atoms at rest. Vzz is the tensor's principal value of largest size. A coupling is the size of eQVzz/h, for the isotope's tabulated quadrupole moment Q (Stone, IAEA, INDC(NDS)-0833, 2021). A site's number counts its element's sites in the structure's order.", "Spin–orbit coupling is left out, which can move the gradients at and beside Sn. In our tests it moved some heavy elements' by next to nothing, and Bi's in Bi₂Se₃ by over half.", "The remaining notes are on the crystal's structure and ground state.", "r²SCAN+rVV10 puts Cu's and Ag's filled d levels too high, so such a compound's gap is typically 1 to 2 eV too narrow, and can close."], "values": {"sites": {"Na": {"Vzz_1e21_V_per_m2": 0.41, "asymmetry": 0.0, "isotope": "23Na", "quadrupole_coupling_size_MHz": 1.03, "highest_NQR_line_MHz": 0.516}, "Ag": {"Vzz_1e21_V_per_m2": 4.92, "asymmetry": 0.0}, "Sn1": {"Vzz_1e21_V_per_m2": -9.63, "asymmetry": 0.0}, "Sn2": {"Vzz_1e21_V_per_m2": -10.3, "asymmetry": 0.0}, "Cl1": {"Vzz_1e21_V_per_m2": 8.76, "asymmetry": 0.16, "Vzz_axis": "towards a neighbouring Sn", "isotope": "35Cl", "quadrupole_coupling_size_MHz": 17.3, "highest_NQR_line_MHz": 8.69}, "Cl2": {"Vzz_1e21_V_per_m2": 8.32, "asymmetry": 0.78, "Vzz_axis": "towards a neighbouring Sn", "isotope": "35Cl", "quadrupole_coupling_size_MHz": 16.4, "highest_NQR_line_MHz": 9.02}}}, "structure": {"cell": {"a": 7.307, "c": 17.934}, "sites": [["Na", "3a", 0, 0, 0], ["Ag", "3a", 0, 0, 0.4897], ["Sn", "3a", 0, 0, 0.2029], ["Sn", "3a", 0, 0, 0.6977], ["Cl", "9b", 0.0391, 0.7414, 0.6058], ["Cl", "9b", 0.0378, 0.2963, 0.1082]], "relaxed_in": "r²SCAN+rVV10", "starting_structure": "a calculated one from the Alexandria database"}, "ground_state": {"method": "r²SCAN+rVV10", "program": "dft", "energy_above_hull_meV_per_atom": 39, "magnetic_order": "none"}, "notes_on_the_results": {"notes": ["By Löwdin's projections, Cl1's p orbital along the axis of Vzz holds 1.71 electrons, and the two across it 1.91 each on average; Cl2's p orbital along the axis of Vzz holds 1.72 electrons, and the two across it 1.90 each on average. These counts move charge from anions to cations, so they compare only between sites with like neighbours, and to about 0.03 electron. In our tests an imbalance of under 0.2 electron followed the gradient poorly."]}, "run_times": {"this_property": ["r²SCAN+rVV10 single point with electric field gradients (10 atoms, 5×5×5 k-mesh): 34 s on 4 vCPUs (Intel Xeon).", "r²SCAN+rVV10 single point (10 atoms, 5×5×5 k-mesh): 37 s on 4 vCPUs (Intel Xeon).", "Together these used 4.7 vCPU-minutes."]}}